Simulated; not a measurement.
{"formula": "FeNi14Al", "space_group": "Amm2", "property": "magnetocrystalline anisotropy and orbital moments", "method": {"name": "r²SCAN with spin–orbit coupling, in the projected form, by second variation, summed by tetrahedra", "program": "dft", "known_error": "On 20 ferromagnetic metals in our tests, given their measured structures and orders, it had the measured easy direction for 16 and the anisotropy constant within a factor of two for 10, but another order can reverse its sign. r²SCAN has no unique form for spins that can tilt. On 60 random magnets with small cells, in the DFT code but with smearing, older PAW data and coarser k-meshes, the spin–orbit part in its multicollinear form, which we trust less, differed from the projected form's by a median of 21%, and had the other sign for 6. In the projected form, second variation came within 10% of self-consistent runs for 56 of the 58 of those that had both."}, "notes": ["The anisotropy is for 0 K, and includes the dipolar energy. We haven't tested the orbital moments against measurements.", "An element's sites are numbered as they come in the structure.", "The remaining notes are on the crystal's structure and ground state.", "r²SCAN puts the magnetic metals Cr, Fe and Co too low in energy beside many of their compounds, so one that has been made can seem unstable, most of all where that element is among its competing phases.", "r²SCAN can give a metal moments that are too large, or that the real one lacks, and can choose the wrong order."], "caution": "Some of these results are doubtful; see the notes after them.", "structure": {"cell": {"a": 8.086, "b": 4.994, "c": 8.512}, "sites": [["Fe", "2a", 0, 0, 0], ["Ni", "2b", 0.5, 0, 0.1622], ["Ni", "2b", 0.5, 0, 0.6624], ["Ni", "4c", 0.2502, 0, 0.832], ["Ni", "4c", 0.2512, 0, 0.3311], ["Ni", "4d", 0, 0.2485, 0.7505], ["Ni", "4e", 0.5, 0.2497, 0.4115], ["Ni", "8f", 0.2505, 0.2494, 0.081], ["Al", "2a", 0, 0, 0.4999]], "relaxed_in": "r²SCAN", "starting_structure": "a calculated one from the Alexandria database"}, "values": {"anisotropy_constant_MJ_per_m3": 0.07, "anisotropy_energy_meV_per_magnetic_atom": 0.005, "easy_axis": "c", "hard_axis": "a", "direction_is_clear_of_the_k_point_error": false, "spin_magnetisation_T": 0.81, "orbital_moments_μB": {"spins along c": {"Fe": 0.054, "Ni1": 0.062, "Ni2": 0.062, "Ni3": 0.051, "Ni4": 0.048, "Ni5": 0.03, "Ni6": 0.047, "Ni7": 0.047}, "spins along b": {"Fe": 0.055, "Ni1": 0.06, "Ni2": 0.064, "Ni3": 0.055, "Ni4": 0.047, "Ni5": 0.031, "Ni6": 0.044, "Ni7": 0.042}}}, "ground_state": {"method": "r²SCAN", "program": "dft", "energy_above_hull_meV_per_atom": 66, "magnetic_order": "ferromagnetic"}, "notes_on_the_results": {"notes": ["Spin–orbit coupling is added to the collinear state by second variation. In r²SCAN the spin moments within atomic spheres are Fe 2.97, Ni1 0.82, Ni2 0.77, Ni3 0.78, Ni4 0.68, Ni5 0.60, Ni6 0.80, Ni7 0.70, Al −0.06 μB. The magnetic atoms are taken to be those of Fe, Ni1, Ni2, Ni3, Ni4, Ni5, Ni6 and Ni7.", "The easiest direction comes out as c. Spins along b cost 0.0050 meV per magnetic atom more, and along a, the hardest, 0.0061. The barrier between the first two is K = 0.070 MJ/m³, to within about 0.037 from the k-points and how they are summed. K is too near its error, so which direction is easier isn't settled.", "In meV per magnetic atom, the energy along b less that along c is made of +0.0057 from spin–orbit coupling in second variation with smearing, −0.0027 from removing the smearing and +0.0020 from the dipolar fields between the atoms (without a sample's shape). Half the change in each element's spin–orbit energy is Fe −0.0051, Ni +0.0105, Al +0.0000. That splits what two elements cause together equally between them, and would add up to the first part if second order were exact.", "Orbital moments are means over a site's atoms, projected on orthogonalised (Löwdin) atomic orbitals, in second variation, and positive where parallel to the atom's spin.", "The anisotropy field 2|K|/M would be 0.216 T and the hardness 0.36, but no field, magnetic hardness or energy product is given as a value, since K's sign isn't settled.", "The elements' parts nearly cancel, so second variation may be far off a self-consistent result.", "The dipolar part is summed over the spin density of the run without spin–orbit coupling. It leaves out each atom's field on itself, taking an atom to be all the points that lie nearest to it.", "In its projected form, r²SCAN sees the spin density only along the direction that is being tested, so a tilt of the spins away from that direction has no exchange field.", "The finest k-mesh has 6,912 points. The directions' energies are summed on it by tetrahedra, which have no smearing but converge more slowly with the k-mesh. The density, the spin and orbital moments and the elements' shares have a Gaussian smearing of 0.1 eV. The PAW data and the cutoff, of 561 eV, are the defaults of the DFT code."]}, "run_times": {"this_property": ["r²SCAN single point (16 atoms, 256 k-points, spin-polarised): 2.3 min on 8 vCPUs (Intel Xeon).", "NumPy and SciPy, dipolar sum over the spin density: 8 s on 8 vCPUs (Intel Xeon).", "r²SCAN single point with force-theorem magnetic anisotropy, continued from the converged state, 2 runs (16 atoms, 256 k-points, spin-polarised): 13 min (2,048-point k-mesh for the non-self-consistent bands) and 29 min (6,912-point k-mesh for the non-self-consistent bands) on 8 vCPUs (Intel Xeon).", "Together these used 6.0 vCPU-hours."]}}